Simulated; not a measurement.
{"formula": "InAlSb2", "space_group": "I-42d", "property": "core-level shift in X-ray photoemission", "of": {"line": "Al 2p", "reference": "aluminium, in space group 225"}, "method": {"name": "r²SCAN without spin–orbit coupling, with a core electron taken out of one atom in a supercell of 64 atoms, and the valence electrons relaxed (ΔSCF). Our own script subtracts the reference crystal's result", "program": "VASP 6.6.1, with our DFT code and pydefect 0.10.1 for a charged supercell's images", "known_error": "In our tests on 31 lines of mostly covalent crystals with a gap and no oxygen or halogen, it missed the measured shifts by 0.3 eV on average, usually too high, and by about 0.9 in diamond, AlN and ZnS, while in ionic oxides most shifts were about 1 eV too high."}, "notes": ["The hole leaves the supercell charged. The screening part includes a correction of +0.14 eV for its periodic images, with the electrons' permittivity of 11.8 to 12.0 that our DFT code gives in r²SCAN.", "Counted from the valence band's top, as the known error's measurements of such crystals are too, a shift tells as much of that top as of the atom's charge. Counted from the Fermi level, as most spectra are, the line would lie higher by up to that top's real distance from the conduction band. The top is r²SCAN's, whose error differs between kinds of state, so a small shift between two crystals with unlike tops may be the functional's.", "If the valence band's top is mainly of the p states of Sb, spin–orbit coupling would raise it, and the shift with it, by tenths of an eV.", "A positive shift is a higher binding energy than the reference's. The initial-state part is from the level's depth in the ground state, and the screening part is positive where the hole is screened less well than in the reference. Satellites, vibrations and surfaces are left out.", "The level's depth is from the crystal's own cell, and the screening part from two runs of the supercell with the same settings, with the hole and without. There the hole's atom is a species of its own, and the others may have softer PAW files.", "The reference was calculated at its measured structure.", "The remaining notes are on the crystal's structure and ground state.", "Without spin–orbit coupling, a narrow gap in r²SCAN+rVV10 of a compound of Sb, Te, Hg or Tl can be too wide as well as too narrow.", "With spin–orbit coupling a gap in r²SCAN+rVV10 is usually too narrow, so it needn't be nearer the real one than the gap without."], "structure": {"cell": {"a": 6.335, "c": 12.634}, "sites": [["In", "4a", 0, 0, 0], ["Al", "4b", 0, 0, 0.5], ["Sb", "8d", 0.271, 0.25, 0.125]], "relaxed_in": "r²SCAN+rVV10", "starting_structure": "a calculated one from the Alexandria database"}, "values": {"binding_energy_from_the_valence_band_top_eV": 72.91, "binding_energy_shift_eV": 0.21, "initial_state_part_eV": -0.13, "screening_part_eV": 0.35, "counted_from": "the valence band's top", "reference_counted_from": "the Fermi level"}, "ground_state": {"method": "r²SCAN+rVV10", "program": "our DFT code", "energy_above_hull_meV_per_atom": 0, "magnetic_order": "none"}, "run_times": {"this_property": ["Our DFT code, r²SCAN DFPT permittivity and Born charges with their ground state (8 atoms, 147 k-points, 8×8×8 k-mesh for the density and further k-points of its own for the field's response): 43 s on 16 vCPUs (AMD EPYC).", "pydefect, image-charge correction: 3 s on 4 vCPUs (Intel Xeon).", "Its runs, timed or not, include those on its reference."]}}